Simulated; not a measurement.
{"formula": "Ba3Dy4O9", "space_group": "R32", "property": "elastic stiffness", "method": {"name": "r²SCAN, from the stresses under strains of about 1% with the atoms relaxed, at 0 K", "program": "our DFT code", "known_error": "In our tests of r²SCAN on semiconductors and insulators without moments, the bulk modulus was typically 6% from the measured one (167 crystals), and the shear modulus 4%, mostly too high (57)."}, "notes": ["The constants are the independent ones, in Voigt's notation, with x along a and y in the plane of a and b.", "The first three moduli are a polycrystal's, as Hill's means of Reuss's and Voigt's bounds, and they give the sound speeds and the Debye temperature. The hydrostatic bulk modulus is a single crystal's, in the limit of zero pressure. The minimum conductivity is Cahill's estimate of what vibrations alone would carry in the same solid fully disordered, at high temperature, and isn't the crystal's.", "An elastically stable crystal can still have unstable vibrations.", "With 4f held in the core, any softening from those electrons' order or their response to a strain is left out. In our tests on 19 such crystals of trivalent lanthanides, eight of them elements, the bulk modulus was typically 4% from the measured one.", "The remaining notes are on the crystal's structure and ground state.", "A measured crystal that otherwise matches it is reported with a distortion to a lower symmetry, which the calculated one lacks.", "Dy is calculated as trivalent, with its 4f electrons held in the core, so their moment and levels are left out. Its PAW file is pslibrary's, regenerated with an added f projector that was set by agreement with VASP.", "The gap in r²SCAN is usually too narrow, but the 4f levels that are left out, above all Pr's and Tb's, can really lie inside a wide gap, and make the real one narrower still."], "values": {"bulk_modulus_GPa": 113, "shear_modulus_GPa": 51.3, "young_modulus_GPa": 134, "poisson_ratio": 0.3, "elastically_stable": true, "elastic_constants_GPa": {"C11": 194, "C12": 88.5, "C13": 59.8, "C33": 211, "C44": 40.7, "C14": -4.4}, "density_g_per_cm3": 7.35, "hydrostatic_bulk_modulus_GPa": 113, "bulk_modulus_bounds_GPa": [113, 113], "shear_modulus_bounds_GPa": [49.7, 53.0], "universal_anisotropy_index": 0.33, "bulk_over_shear_modulus": 2.2, "young_moduli_along_x_y_z_GPa": [148, 148, 186], "linear_compressibilities_along_x_y_z_per_TPa": [2.88, 2.88, 3.1], "longitudinal_sound_speed_km_per_s": 4.97, "transverse_sound_speed_km_per_s": 2.64, "mean_sound_speed_km_per_s": 2.95, "debye_temperature_K": 342, "minimum_lattice_thermal_conductivity_W_per_m_K": 0.86}, "structure": {"cell": {"a": 6.094, "c": 25.412}, "sites": [["Ba", "3a", 0, 0, 0], ["Ba", "6c", 0, 0, 0.4171], ["Dy", "6c", 0, 0, 0.1565], ["Dy", "6c", 0, 0, 0.2819], ["O", "9d", 0.5647, 0, 0], ["O", "18f", 0.0138, 0.4445, 0.4439]], "relaxed_in": "r²SCAN", "starting_structure": "a measured one from the Crystallography Open Database"}, "ground_state": {"method": "r²SCAN", "program": "our DFT code", "energy_above_hull_meV_per_atom": 21, "magnetic_order_without_4f_moments": "none"}, "notes_on_the_results": {"notes": ["The remaining notes are on the crystal's structure and ground state.", "The crystal's relaxation began in space group R3 with 16 atoms in the primitive cell, and ended within 0.03 Å of the higher symmetry of space group R32."]}, "run_times": {"this_property": ["Our DFT code, r²SCAN relaxation in a fixed cell for the elastic constants, 5 runs (16 atoms, 81 k-points): from 9 s (1 step) to 48 s (7 steps) on 16 vCPUs (AMD EPYC), summing to 2.8 min."]}}